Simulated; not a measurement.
{"formula": "CuAgZn2", "space_group": "P4/mmm", "property": "relaxed structure and formation energy", "method": {"name": "r²SCAN", "program": "dft", "known_error": "On alloys and other crystals with few anions or none in our tests, it missed measured formation enthalpies by 0.05 eV per atom and volumes by 1.5% on average. Its competing phases and elements may have used any of our builds. Put on one zero, their energies agreed within 0.13 meV per atom in nine of ten, but about one magnetic run in fifty ended in another state."}, "notes": ["A learned potential took the relaxation's first steps, and DFT finished it. No distortion of lower symmetry was looked for, except any that an order of spins or orbitals brings, so the crystal may be unstable against one.", "The hull is built from a list of measured and predicted phases of these elements, in the same method. Most of those were relaxed by a learned potential and then loosely by DFT, which in a few left the potential's cell as it was.", "In our tests the cohesive energies of 22 transition metals missed by 0.4 eV per atom on average, and a compound carries its elements' errors in proportion.", "The states at the Fermi level are averaged over about 0.1 eV.", "The formation energy is relative to fcc Cu, fcc Ag and hcp Zn."], "structure": {"cell": {"a": 3.979, "c": 3.547}, "sites": [["Cu", "1a", 0, 0, 0], ["Ag", "1c", 0.5, 0.5, 0], ["Zn", "2e", 0, 0.5, 0.5]], "relaxed_in": "r²SCAN", "before_relaxation": {"source": "a calculated one from the Alexandria database", "space_group": "P4/mmm", "cell": {"a": 4.084, "c": 3.53}, "sites": [["Cu", "1a", 0, 0, 0], ["Ag", "1c", 0.5, 0.5, 0], ["Zn", "2e", 0, 0.5, 0.5]]}}, "values": {"formation_energy_eV_per_atom": -0.026, "energy_above_hull_meV_per_atom": 67, "cohesive_energy_eV_per_atom": 2.45, "band_gap_eV": 0.0, "states_at_fermi_level_per_eV_per_atom": 0.24, "unenhanced_sommerfeld_coefficient_mJ_per_K2_per_mol_of_atoms": 0.56, "density_g_per_cm3": 8.93, "volume_Å3_per_atom": 14.04, "magnetic_order": "none", "dimensions_of_bonding": 3, "is_polar": false, "nearest_neighbours_Å": {"Ag–Zn": 2.67, "Cu–Zn": 2.67}, "neighbours": {"Cu": "8 Zn at 2.67 Å and 4 Ag at 2.81 Å [cuboctahedron]", "Ag": "8 Zn at 2.67 Å and 4 Cu at 2.81 Å [cuboctahedron]", "Zn": "4 Cu at 2.67 Å, 4 Ag at 2.67 Å and 4 Zn at 2.81 Å [cuboctahedron]"}, "shortest_distances_of_other_pairs_Å": {"Cu–Cu": 3.55, "Ag–Ag": 3.55}, "lowest_mixture_of_other_formulas": [{"formula": "Cu5Zn8", "space_group": "I-43m", "share_of_atoms": 0.65, "formation_energy_eV_per_atom": -0.126, "structure_is_from": "the Materials Project"}, {"formula": "Ag2Zn", "space_group": "P-62m", "share_of_atoms": 0.3, "formation_energy_eV_per_atom": -0.038, "structure_is_from": "Alexandria"}, {"formula": "Ag", "share_of_atoms": 0.05}], "energy_above_that_mixture_meV_per_atom": 67}, "notes_on_the_results": {"notes": ["Another structure of this formula, one from Alexandria in space group P4/mmm too but with its atoms arranged differently, lies 43 meV per atom below the crystal. That structure has a formation energy of −0.068 eV per atom and 13.9 Å³ per atom, and is listed with 4 atoms in its primitive cell. On its own mesh of k-points, that structure's gap is zero in r²SCAN.", "No lower state came from starting with parallel spins."]}, "run_times": {"relaxation_and_ground_state": ["The learned potential PET-MAD, first guess at the structure, which DFT may not use (4 atoms): 11 s on 4 vCPUs (Intel Xeon).", "r²SCAN single point, 4 runs (4 atoms): from 6 s (144 k-points, spin-polarised) to 7 s (588 k-points, spin-polarised, light settings) on 4 vCPUs (Intel Xeon), summing to 26 s.", "r²SCAN relaxation, 2 runs (4 atoms): 10 s (686 k-points, 7 steps) and 15 s (640 k-points, 12 steps) on 4 vCPUs (Intel Xeon).", "r²SCAN relaxation (4 atoms, 3,718 k-points, 14 steps): 24 s on 16 vCPUs (AMD EPYC).", "r²SCAN single point with band energies (4 atoms, 768 k-points, bands at 354 k-points): 13 s on 4 vCPUs (Intel Xeon).", "Together these used 11 vCPU-minutes."]}}